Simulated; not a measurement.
{"formula": "C4H6ON2S2", "space_group": "P-1", "property": "effective masses", "method": {"name": "r²SCAN+rVV10 without spin–orbit coupling or phonons, as the bare bands' conductivity masses, averaged over each edge's carriers at 300 K", "program": "The DFT code and BoltzTraP2 26.3.1"}, "notes": ["A carrier's mass is the harmonic mean over directions.", "The distance to the next band is the least at one k-point, among the states within 0.1 eV of the edge.", "Coordinates of k are in the reciprocal axes of the conventional cell.", "The remaining notes are on the crystal's structure and ground state.", "In a crystal of molecules, the gap in r²SCAN+rVV10 was typically 35 to 45% narrower than by G₀W₀ in our tests."], "caution": "Some of these results are doubtful; see the notes after them.", "structure": {"cell": {"a": 5.78, "b": 8.06, "c": 8.756, "alpha": 115.68, "beta": 92.79, "gamma": 110.54}, "sites": [["C", "2i", 0.0814, 0.4597, 0.2566], ["C", "2i", 0.1675, 0.3584, 0.7669], ["C", "2i", 0.2137, 0.199, 0.1993], ["C", "2i", 0.3985, 0.1605, 0.2911], ["H", "2i", 0.0172, 0.0989, 0.1802], ["H", "2i", 0.2475, 0.186, 0.0737], ["H", "2i", 0.3767, 0.6158, 1.0051], ["H", "2i", 0.3576, 0.1727, 0.4151], ["H", "2i", 0.3811, 0.0073, 0.2078], ["H", "2i", 0.4064, 0.7337, 0.6851], ["O", "2i", 0.2454, 0.4068, 0.3108], ["N", "2i", 0.095, 0.652, 0.8873], ["N", "2i", 0.2298, 0.546, 0.896], ["S", "2i", 0.0918, 0.7001, 0.3875], ["S", "2i", 0.3065, 0.2037, 0.7523]], "relaxed_in": "r²SCAN+rVV10", "starting_structure": "a measured one from the Crystallography Open Database"}, "values": {"electron_mass_mₑ": 2.3, "electron_masses_by_direction_mₑ": {"at 12° from the normal to the bc plane": 1.3, "at 8° from b": 2.5, "at 23° from the normal to the ab plane": 6.7}, "electron_density_of_states_mass_mₑ": 3.1, "effective_density_of_conduction_states_at_300_K_per_cm3": 1.4e+20, "conduction_bottom_at": "zone-boundary point k = (0.5, 0, −0.5)", "distance_to_the_next_conduction_band_eV": 0.18, "hole_mass_mₑ": 3.5, "hole_masses_by_direction_mₑ": {"at 16° from b": 1.8, "at 18° from the normal to the bc plane": 4.3, "at 4° from the normal to the ab plane": 15}, "hole_density_of_states_mass_mₑ": 4.6, "effective_density_of_valence_states_at_300_K_per_cm3": 2.5e+20, "valence_top_at": "zone-boundary point k = (0.5, 0, −0.5)", "distance_to_the_next_valence_band_eV": 0.02}, "ground_state": {"method": "r²SCAN+rVV10", "program": "dft", "energy_above_hull_meV_per_atom": 267, "magnetic_order": "none"}, "notes_on_the_results": {"notes": ["The remaining notes are on the crystal's structure and ground state.", "Its volume ends 7% smaller than in the measured structure from which it began. The calculation leaves out thermal and zero-point expansion."], "on_the_method": {"known_error": "We have no test on crystals of molecules or on bands as narrow as its holes', whose masses depend strongly on the functional, and whose real carriers often hop as small polarons."}}, "run_times": {"this_property": ["r²SCAN+rVV10 single point with band energies, 6 runs (30 atoms, 36 k-points): from 6 s (bands at 1 k-point) to 16 s (bands at 286 k-points) on 16 vCPUs (AMD EPYC), summing to 72 s.", "BoltzTraP2, band interpolation and Boltzmann transport (30 atoms, 5 bands, 606 irreducible k-points): 10 s on 4 vCPUs (AMD EPYC).", "Together these used 20 vCPU-minutes."]}}